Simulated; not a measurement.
{"formula": "AgGa6Al5", "space_group": "C2/m", "property": "optical response and colour of a metal", "method": {"name": "r²SCAN", "program": "dft", "known_error": "In our tests on 21 metals, its reflectance near 633 nm missed the measured one by 4 percentage points in the median, but by 19 to 28 in copper, TiN and AuAl₂, and in an earlier test by 38 in VN."}, "notes": ["The spectrum is that of independent particles, without local fields or spin–orbit coupling. The free electrons' damping isn't calculated, but taken as 0.1 eV. The transitions between bands are smeared by 0.1 eV, and their lifetimes, which would smooth peaks and dips, are left out.", "A reflectance is a flat surface's at normal incidence, and the colour is that of its mirror reflection in daylight. They and ε are means over polarisations. The film is free-standing and has that mean ε, and the sunlight is AM1.5G. The sphere is far smaller than the wavelength, and a value for a range is a mean over photon energy.", "The lowest plasmon is taken as the first energy at which ε₁ rises through zero with an ε₂ under 2, or under 5 if that zero is sharp. The strongest peak of energy loss can lie far higher. Over 8 eV ε₁ often grazes zero, so the plasmon can be many eV wide, and another zero could have counted. Its energy hasn't been tested against measurement."], "caution": "The crystal's structure or ground state is in some doubt; see the notes after the results.", "structure": {"cell": {"a": 8.186, "b": 9.42, "c": 5.54, "beta": 102.98}, "sites": [["Ag", "2a", 0, 0, 0], ["Ga", "4i", 0.255, 0, 0.7488], ["Ga", "8j", 0.2474, 0.3321, 0.7469], ["Al", "2d", 0, 0.5, 0.5], ["Al", "4g", 0, 0.3299, 0], ["Al", "4h", 0, 0.1617, 0.5]], "relaxed_in": "r²SCAN", "starting_structure": "a calculated one from the Alexandria database"}, "values": {"unscreened_plasma_energy_of_free_electrons_eV": 8.22, "least_unscreened_plasma_energy_over_polarisations_eV": 6.59, "polarisation_of_plasmon_and_onset": "in the direction in which the crystal conducts best", "lowest_plasmon_eV": 14.11, "interband_onset_eV": null, "reflectance_percent": {"450 nm": 85, "550 nm": 83, "633 nm": 81, "650 nm": 80}, "permittivity_at_633_nm": {"ε1": -31, "ε2": 36}, "interband_ε2": {"0.5 eV": 183, "0.75 eV": 96, "1 eV": 60, "1.25 eV": 50, "1.5 eV": 46, "2 eV": 36, "3 eV": 12, "5 eV": 2.0}, "plasmonic_quality_−ε1/ε2_at_633_nm": 0.86, "colour_CIELAB": {"L*": 93, "a*": -1, "b*": -1, "C*": 2}, "sunlight_absorbed_by_an_opaque_piece_percent": 16, "daylight_through_a_10_nm_film_percent": 8, "width_of_hyperbolic_range_eV": 0.0, "absorption_of_a_small_sphere_in_water_um2_per_um3": {"400 to 700 nm": 4.0, "700 to 1350 nm": 1.7}, "mean_interband_ε2_from_800_to_2500_nm": 77}, "ground_state": {"method": "r²SCAN", "program": "dft", "energy_above_hull_meV_per_atom": 117, "magnetic_order": "none"}, "notes_on_the_results": {"notes": ["The free electrons' plasma energy is 8.22 eV (9.2 at 3° from c, 8.6 along b and 6.6 nearly perpendicular to the bc plane). The plasmon is given for light polarised in the direction in which the crystal conducts best. With the transitions between bands, the lowest plasmon lies at 14.11 eV, where that polarisation's ε₁ rises through zero and ε₂, with the free electrons' part, is 0.21.", "For light polarised in the direction in which the crystal conducts best, the ε₂ of the transitions between bands is already over 1 at 0.3 eV, the lowest energy that is looked at, so no onset is given. A clear window, in which it stays under 1 just above the plasmon, is looked for only where the plasmon lies under 5 eV.", "At 633 nm, by axis, ε is −48 + 30i along b, −46 + 27i along c and 0.03 + 53i perpendicular to the bc plane. Depending on the polarisation, the reflectance runs from 68 to 87%, a contrast of 19 points.", "The absorption of a small sphere of it in water has no strong, clear peak between 0.5 and 5 eV, but rises to 37 μm² per μm³ by 5 eV. The sphere's plasmon needs ε₁ near −3.5 and a small ε₂.", "From 1.47 eV to 1.66 eV, ε₁ is negative for one polarisation and positive for another, and that is the widest of several such stretches. But to count as hyperbolic it has to be larger in size than ε₂ in both, and no such range is 0.05 eV wide. Within that stretch it comes nearest at 1.56 eV, where ε is −64 + 46i along c and 1.3 + 46i perpendicular to the bc plane.", "The remaining notes are on the crystal's structure and ground state.", "Started from a learned potential's guess instead, DFT relaxes the crystal into another form, with space group C2/m and 16.71 Å³ per atom, which is 12 meV per atom lower, and which the energy above the hull doesn't count."]}, "run_times": {"this_property": ["r²SCAN single point with independent-particle optics (12 atoms, 288 k-points, 121 bands, k·p interpolation between the k-points): 67 s on 16 vCPUs (AMD EPYC)."]}}